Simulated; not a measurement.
{"formula": "SrIrN", "space_group": "P4_2/mmc", "property": "optical response and colour of a metal", "method": {"name": "r²SCAN", "program": "dft", "known_error": "In our tests on 21 metals, its reflectance near 633 nm missed the measured one by 4 percentage points in the median, but by 19 to 28 in copper, TiN and AuAl₂, and in an earlier test by 38 in VN."}, "notes": ["The spectrum is that of independent particles, without local fields or spin–orbit coupling. The free electrons' damping isn't calculated, but taken as 0.1 eV. The transitions between bands are smeared by 0.1 eV, and their lifetimes, which would smooth peaks and dips, are left out.", "The lowest plasmon is taken as the first energy at which ε₁ rises through zero with an ε₂ under 2, or under 5 if that zero is sharp. The strongest peak of energy loss can lie far higher. Over 8 eV ε₁ often grazes zero, so the plasmon can be many eV wide, and another zero could have counted. Its energy hasn't been tested against measurement."], "structure": {"cell": {"a": 3.752, "c": 7.915}, "sites": [["Sr", "2e", 0, 0, 0.25], ["Ir", "2b", 0.5, 0.5, 0], ["N", "2c", 0, 0.5, 0]], "relaxed_in": "r²SCAN", "starting_structure": "a calculated one from the Alexandria database"}, "values": {"unscreened_plasma_energy_of_free_electrons_eV": 5.53, "least_unscreened_plasma_energy_over_polarisations_eV": 1.25, "polarisation_of_plasmon_and_onset": "across c", "lowest_plasmon_eV": 13.42, "interband_onset_eV": null, "reflectance_percent": {"450 nm": 42, "550 nm": 34, "633 nm": 58, "650 nm": 59}, "permittivity_at_633_nm": {"ε1": -3.0, "ε2": 4.2}, "dip_in_reflectance": {"wavelength_nm": 540, "reflectance_percent": 34}, "interband_ε2": {"0.5 eV": 18, "0.75 eV": 12, "1 eV": 14, "1.25 eV": 11, "1.5 eV": 8.6, "2 eV": 3.7, "3 eV": 8.4, "5 eV": 3.4}, "plasmonic_quality_−ε1/ε2_at_633_nm": 0.72, "colour_CIELAB": {"L*": 71, "a*": 15, "b*": -1, "C*": 15}, "sunlight_absorbed_by_an_opaque_piece_percent": 41, "daylight_through_a_10_nm_film_percent": 51, "width_of_hyperbolic_range_eV": 0.61, "absorption_of_a_small_sphere_in_water_um2_per_um3": {"400 to 700 nm": 26, "700 to 1350 nm": 5.5}, "mean_interband_ε2_from_800_to_2500_nm": 12}, "ground_state": {"method": "r²SCAN", "program": "dft", "energy_above_hull_meV_per_atom": 0, "magnetic_order": "none"}, "notes_on_the_results": {"notes": ["A reflectance is a flat surface's at normal incidence, and the colour is that of its mirror reflection in daylight. They and ε are means over polarisations. The film is free-standing, and the sunlight is AM1.5G. The sphere is far smaller than the wavelength, and a value for a range is a mean over photon energy. The dip is the lowest clear local minimum from 390 to 750 nm, and its place is only rough.", "The crystal is so anisotropic that the film is calculated from the whole tensor of ε, and not from its mean. The film's value is the daylight that passes through flat grains which are much wider than the wavelength, averaged over all their orientations, for unpolarised light that falls face on. A single crystal 10 nm thick would pass 46 to 56%, depending on its orientation. A film whose grains are far smaller than its thickness would pass 51%, by Bruggeman's effective medium. We haven't tested either model of the grains against a measured film, and grains of a size between them can give a value outside both.", "The free electrons' plasma energy is 5.53 eV (6.7 across c and 1.2 along c). The plasmon is given for light polarised across c, where the crystal conducts best. That polarisation's ε₁ first rises through zero at 4.37 eV, but with an ε₂ of 3.1 that is too damped to count as a plasmon. With such a loss a zero counts only if its width is under a fifth of its energy, and this one's width is 2.16 eV. The lowest zero that is sharp, or has little loss, is the plasmon at 13.42 eV.", "Up to 8 eV, the mean ε₂ of the transitions between bands has a local peak of 9.5 at 2.9 eV. For light polarised across c, the ε₂ of the transitions between bands is already over 1 at 0.3 eV, the lowest energy that is looked at, so no onset is given. A clear window, in which it stays under 1 just above the plasmon, is looked for only where the plasmon lies under 5 eV.", "At 633 nm, by axis, ε is −8.0 + 4.3i across c and 7.0 + 4.2i along c. Depending on the polarisation, it reflects 75% across c and 25% along c, a contrast of 50 points.", "Between 0.5 and 5 eV, a small sphere of it in water absorbs with its most prominent peak at 3.64 eV, where its cross-section for each volume is 73 μm² per μm³ and ε is −1.8 + 3.4i for the polarisation that absorbs most. The sphere's plasmon needs ε₁ near −3.5 and a small ε₂.", "From 0.34 eV to 0.95 eV the crystal is hyperbolic: ε₁ is negative for one polarisation and positive for another, and in both larger in size than ε₂. The loss matters least at 0.80 eV, where ε is −65 + 22i across c and 16 + 8.4i along c. Its lower end is set by the positive ε₁, and just beyond it ε is 7.1 + 7.9i along c. Its upper end is set by the positive ε₁, and just beyond it ε is 16 + 17i along c. The next widest such range is from 1.61 to 2.13 eV."]}, "run_times": {"this_property": ["r²SCAN single point with independent-particle optics (6 atoms, 512 k-points, 87 bands, k·p interpolation between the k-points): 59 s on 4 vCPUs (AMD EPYC)."]}}